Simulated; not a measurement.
{"formula": "Ca6SnO8", "space_group": "Fm-3m", "property": "large polarons", "method": {"name": "r²SCAN, by Fröhlich's model and Feynman's solution of it, from the band masses, the Born charges and the vibrations at Γ", "program": "dft", "known_error": "In our tests on six simple semiconductors and halides, the electrons' coupling lay within 20% of the value that follows from measurements in five (listed by Devreese, arXiv:cond-mat/0004497) and was half of it in CuCl (whose measured phonon we took from memory), and holes, edges of d or f bands and compounds of Pb, Bi or Po weren't tested."}, "notes": ["Spin–orbit coupling is left out. Where the edge is made of the p, d or f levels of Sn, it can change a mass severalfold, and the other values change with the mass.", "Masses are in electron masses, at the polar phonons' energy from each band edge, and α is the Fröhlich coupling. The model leaves out short-range forces, which can trap a carrier whatever its α.", "The remaining notes are on the crystal's structure and ground state.", "The gap in r²SCAN is typically 20 to 30% too narrow, by our tests."], "structure": {"cell": {"a": 9.522}, "sites": [["Ca", "24d", 0, 0.25, 0.25], ["Sn", "4a", 0, 0, 0], ["O", "8c", 0.25, 0.25, 0.25], ["O", "24e", 0.2208, 0, 0]], "relaxed_in": "r²SCAN", "starting_structure": "a calculated one, made by putting other elements into a structure from the Materials Project or the Crystallography Open Database and relaxing it with the learned potential PET-OMat"}, "values": {"electron_frohlich_coupling": 1.89, "electron_polaron_binding_meV": 135, "electron_polaron_mass_m_e": 0.6, "hole_frohlich_coupling": 4.16, "hole_polaron_binding_meV": 308, "hole_polaron_mass_m_e": 7.0, "mean_longitudinal_polar_phonon_meV": 70}, "ground_state": {"method": "r²SCAN", "program": "dft", "energy_above_hull_meV_per_atom": 14, "magnetic_order": "none"}, "notes_on_the_results": {"notes": ["ε∞ is 3.35 and ε₀ is 11.1, and 1/ε∞ − 1/ε₀, as a mean over directions, is 0.208. The longitudinal polar modes that screen most lie at about 72 meV.", "Electrons, at Γ: the conductivity mass is 0.42, and α uses ⟨√m⟩² = 0.42. Summed over the polar modes, α is 1.89, and with a mean phonon of 70 meV the length √(ħ/2mω) is 11.4 Å. The polaron is bound by 135 meV, and its mass is 0.60.", "Holes, at Γ: the conductivity mass is 2.6, and α uses ⟨√m⟩² = 2.0, over 3 bands. Summed over the polar modes, α is 4.16, and with a mean phonon of 70 meV the length √(ħ/2mω) is 5.2 Å. The polaron is bound by 308 meV, and its mass is 7.0. The bands' mixing, which is left out, would make the polaron heavier. By direction and band, the masses run from about 0.53 to 4.3 or more, so one mass stands for them only roughly. So heavy a carrier, with so short a length, may really be a small polaron, which this model doesn't describe. Another valley, 0.07 eV further from the gap, is left out."]}, "run_times": {"this_property": ["r²SCAN DFPT Γ-point phonons, permittivity and Born charges with their ground state (15 atoms, 4×4×4 k-mesh): 1.8 min on 16 vCPUs (AMD EPYC).", "r²SCAN single point with band energies, 4 runs (15 atoms, 4×4×4 k-mesh): from 6 s (bands at 3 k-points) to 14 s (bands at 49 k-points) on 4 vCPUs (AMD EPYC), summing to 34 s.", "Together these used 31 vCPU-minutes."]}}